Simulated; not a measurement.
{"formula": "YBO3", "space_group": "Ama2", "property": "band gap", "method": {"name": "HSE06, without phonons or spin–orbit coupling, but for the values that name the coupling", "program": "dft"}, "notes": ["HSE06's band edges were sought on its k-mesh, at points where the ground state's bands lie at or near their edges, and where its own levels pointed to a narrower gap. So a place that symmetry doesn't fix is usually taken from those bands, and is only rough.", "Coordinates of k are in the reciprocal axes of the conventional cell."], "structure": {"cell": {"a": 8.481, "b": 6.446, "c": 4.325}, "sites": [["Y", "4a", 0, 0, 0], ["B", "4b", 0.25, 0.1377, 0.4349], ["O", "4b", 0.25, 0.0743, 0.1334], ["O", "8c", 0.104, 0.1703, 0.5681]], "relaxed_in": "r²SCAN", "starting_structure": "a calculated one from the Materials Project"}, "values": {"band_gap_eV": 6.36, "gap_type": "indirect", "valence_top_at": "near k = (0, 1, 0.23)", "conduction_bottom_at": "Γ", "least_direct_gap_eV": 6.9, "least_direct_gap_at": "near k = (0, 0, 0.56)", "band_gap_with_spin_orbit_eV": 6.36}, "ground_state": {"method": "r²SCAN", "program": "dft", "energy_above_hull_meV_per_atom": 86, "band_gap_eV": 5.21, "magnetic_order": "none"}, "notes_on_the_results": {"notes": ["Spin–orbit coupling doesn't change the gap in r²SCAN on this structure, and so is taken not to change HSE06's.", "The remaining notes are on the crystal's structure and ground state.", "The crystal lies 86 meV per atom above another structure of this formula, one from the Materials Project in space group Cmcm."], "on_the_method": {"known_error": "In our tests on 19 crystals other than halides to which it gave over 6 eV, HSE06 missed the measured gap, mostly an edge of absorption, by 0.65 eV on average, and was usually too narrow."}}, "run_times": {"this_property": ["HSE06 single point with band energies (10 atoms, 75 k-points, bands at 8 k-points): 17 s on 16 vCPUs (Intel Xeon).", "r²SCAN+SOC single point with band energies (10 atoms, 108 k-points, with a search for the band edges over many further k-points): 25 s on 16 vCPUs (Intel Xeon).", "Together these used 11 vCPU-minutes.", "Of these, the runs added for a study of the band edges with spin–orbit coupling (methods run: r²SCAN+SOC) used 6.7 vCPU-minutes.", "A calculation may also rest on runs that weren't added for it."]}}